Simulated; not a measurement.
{"material": "amorphous Nb₆₂La₃₈ oxide", "nominal_atomic_percent": {"La": 12.18, "Nb": 19.87, "O": 67.95}, "how_its_cells_were_made": "The learned potential PET-MAD-S 1.6 cooled 6 melts of about 100 atoms (starting temperature 3700 to 4200 K) at 81 to 93 K/ps, with its pressure corrected to DFT's, to 45% of their starting temperature, and then to 300 K in a few ps. VASP, in r²SCAN+rVV10 without spin, then relaxed each glass's atoms and volume at 0 K. Springs kept the hot anions from pairing. So fast a quench leaves more disorder than a real glass has, and the composition may really crystallise or unmix.", "cell": "Number 1 of 6. One cell's values scatter about the glass's.", "atoms_in_the_cell": {"La": 12, "Nb": 20, "O": 68}, "structure": {"method": "A learned potential's quench, last relaxed in r²SCAN+rVV10 by our DFT code.", "cubic_cell_side_angstrom": 11.307, "positions_angstrom": {"La": [[10.38, 5.51, 10.82], [1.04, 1.9, 10.73], [3.13, 1.39, 2.92], [1.47, 8.54, 4.7], [8.94, 1.22, 7.32], [9.6, 9.75, 10.05], [6.49, 6.89, 5.25], [4.02, 10.54, 9.69], [7.61, 10.63, 3.87], [6.43, 4.49, 1.74], [0.25, 3.57, 6.04], [6.22, 6.46, 9.56]], "Nb": [[0.87, 11.06, 7.93], [4.62, 8.05, 2.67], [9.5, 6.03, 3.61], [3.13, 4.4, 11.29], [5.33, 1.0, 6.27], [9.27, 9.14, 6.68], [5.91, 2.69, 9.6], [0.97, 4.67, 2.57], [0.23, 0.37, 4.71], [8.98, 2.78, 3.34], [3.59, 7.92, 7.74], [9.17, 2.1, 0.26], [3.62, 5.27, 4.21], [10.37, 9.07, 2.12], [0.18, 7.33, 7.82], [1.87, 9.8, 1.1], [3.9, 4.21, 7.72], [8.84, 5.42, 7.47], [6.43, 0.92, 0.95], [7.68, 7.79, 0.89]], "O": [[4.53, 8.09, 6.23], [4.4, 5.25, 5.87], [3.17, 7.23, 3.75], [10.1, 3.01, 10.26], [1.24, 1.94, 4.52], [9.37, 7.55, 7.92], [2.53, 5.33, 1.65], [10.41, 4.23, 3.85], [2.17, 3.96, 7.32], [5.79, 8.76, 3.81], [4.52, 0.56, 4.69], [6.79, 1.69, 8.39], [11.21, 10.04, 0.65], [7.59, 3.71, 3.94], [5.2, 6.0, 3.27], [2.36, 0.27, 0.76], [2.53, 9.48, 8.06], [1.39, 4.37, 10.53], [7.69, 6.01, 0.26], [4.68, 2.72, 6.74], [7.9, 8.81, 5.48], [10.88, 5.55, 7.39], [3.86, 3.22, 9.45], [8.1, 1.35, 2.31], [10.92, 8.19, 6.04], [0.93, 8.5, 2.34], [10.22, 10.51, 3.32], [5.69, 7.66, 1.16], [10.62, 1.29, 0.92], [1.86, 7.15, 6.93], [7.45, 8.62, 10.59], [9.69, 7.87, 0.57], [2.15, 0.6, 9.0], [4.8, 11.14, 7.54], [8.5, 10.22, 8.03], [10.82, 0.39, 9.19], [0.14, 1.3, 6.85], [8.64, 5.26, 9.27], [9.88, 10.74, 5.84], [4.84, 8.4, 9.09], [9.15, 3.64, 6.92], [1.6, 5.13, 4.36], [5.56, 2.17, 1.98], [8.16, 0.52, 11.09], [4.92, 5.08, 11.23], [3.91, 6.03, 8.43], [10.87, 5.7, 1.87], [9.03, 3.64, 1.55], [5.28, 1.01, 10.69], [7.1, 6.21, 7.31], [0.27, 7.14, 9.64], [3.48, 9.47, 2.24], [8.9, 6.03, 5.36], [7.89, 6.38, 2.8], [10.34, 7.66, 3.6], [7.15, 0.74, 5.75], [5.95, 4.27, 8.62], [1.23, 10.57, 5.99], [3.74, 3.6, 3.54], [3.2, 2.79, 0.69], [1.44, 10.9, 3.47], [6.09, 10.7, 1.81], [0.98, 3.0, 1.99], [2.51, 9.01, 10.96], [11.17, 9.39, 8.22], [8.34, 9.06, 2.25], [9.85, 1.69, 4.62], [7.08, 2.95, 11.09]]}}, "density": {"method": "The volume that VASP's r²SCAN+rVV10 gave after the learned potential's quench.", "known_error": "It was 4% from the measured density (root mean square) in 45 oxide glasses and dense films.", "g_per_cm3": 5.3}, "thermal_conductivity": {"method": "Calculated by the harmonic theory of Allen and Feldman, in r²SCAN+rVV10 without spin, by our plane-wave PAW DFT code. That relaxed the cell's atoms again at its volume, to 0.003 eV/Å, and found its force constants by perturbation theory, at 500 eV and Γ. They were interpolated to 4×4×4 wavevectors, with the long-ranged forces of the Born charges. A mode's diffusivity sums its couplings to the others by the heat flux, and we gave that sum's delta function a Gaussian's standard deviation of 0.98 meV, which is four spacings of the lower half of the modes. The modes have Bose–Einstein statistics, and the structure is frozen at every temperature. Anharmonicity, the long free paths of sound waves, any electrons' heat and a film's interfaces are left out.", "known_error": "It usually reads low, and it failed its check on films. For about 55 bulk oxide glasses at room temperature, it gave a median 0.8 of the measured value, and 0.65 to 1.1 for eight in ten. About a quarter of those were measured as diffusivities, which we multiplied by our own heat capacities. For 19 oxide and nitride films the median was 0.8 too, but that range was 0.5 to 1.6, and it predicted the changes between one laboratory's films no better than assuming none. In–Zn and In–Ga–Zn oxides read 0.45 to 0.75, and no oxide of Hf or Zr could be checked. Other temperatures are nearly unchecked, and the cold values can be much lower still, as Si₃N₄'s was at 100 K.", "at_300_k_w_per_m_k": 0.682, "along_x_y_and_z_at_300_k_w_per_m_k": [0.695, 0.667, 0.683], "by_temperature_w_per_m_k": {"100 K": 0.375, "150 K": 0.493, "200 K": 0.577, "250 K": 0.637, "300 K": 0.682, "400 K": 0.739, "500 K": 0.772, "600 K": 0.793}}, "dielectric_response": {"method": "Perturbation theory in r²SCAN+rVV10 by our DFT code, on a shifted 2×2×2 mesh, with the ions' part from the harmonic modes at Γ. One soft mode can dominate that part in a cell.", "known_error": "These weren't themselves checked against measurements. In 356 oxide cells both constants were a median 2% above those of a method in VASP, whose static constant erred by about 25% against measured oxides. That one was 1.6 to 1.8 times too high for five of nine films with much La or Zr, and only 0.4 to 0.6 of the four highest measured constants, those of Nb₂O₅, SrTa₂O₆, LaLuO₃ and a bismuth borate.", "electronic_dielectric_constant": 4.31, "static_dielectric_constant": 21.3, "mean_born_charges_e": {"La": 4.49, "Nb": 5.33, "O": -2.36}}, "run_times": ["r²SCAN+rVV10 relaxation, perturbation theory with a field and Allen–Feldman sums in our DFT code (100 atoms): 627 s on 16 vCPUs (AMD EPYC)."]}